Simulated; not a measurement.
{"formula": "K2AgLaBr6", "space_group": "P2_1/c", "property": "electric field gradients and quadrupole couplings", "method": {"name": "r²SCAN+rVV10", "program": "dft", "known_error": "In our tests on 74 crystals, 83 quadrupole couplings of various elements lay typically 10% from the measured ones, and within 25% four times in five, though small ones can be far off."}, "notes": ["The gradients are for atoms at rest. Vzz is the tensor's principal value of largest size. A coupling is the size of eQVzz/h, for the isotope's tabulated quadrupole moment Q (Stone, IAEA, INDC(NDS)-0833, 2021). A site's number counts its element's sites in the structure's order.", "The remaining notes are on the crystal's structure and ground state.", "r²SCAN+rVV10 puts Cu's and Ag's filled d levels too high, so such a compound's gap is typically 1 to 2 eV too narrow, and can close."], "structure": {"cell": {"a": 7.427, "b": 8.096, "c": 12.951, "beta": 122.87}, "sites": [["K", "4e", 0.2065, 0.0936, 0.7448], ["Ag", "2a", 0, 0, 0], ["La", "2d", 0.5, 0, 0.5], ["Br", "4e", 0.1196, 0.1905, 0.4421], ["Br", "4e", 0.2606, 0.6888, 0.442], ["Br", "4e", 0.3653, 0.032, 0.2426]], "relaxed_in": "r²SCAN+rVV10", "starting_structure": "a calculated one from the Alexandria database"}, "values": {"sites": {"K": {"Vzz_1e21_V_per_m2": -0.76, "asymmetry": 0.46, "isotope": "39K", "quadrupole_coupling_size_MHz": 1.11, "highest_NQR_line_MHz": 0.574}, "Ag": {"Vzz_1e21_V_per_m2": 1.4, "asymmetry": 0.74}, "La": {"Vzz_1e21_V_per_m2": 1.52, "asymmetry": 0.49, "isotope": "139La", "quadrupole_coupling_size_MHz": 7.59, "highest_NQR_line_MHz": 1.59}, "Br1": {"Vzz_1e21_V_per_m2": 9.0, "asymmetry": 0.15, "Vzz_axis": "towards a neighbouring Ag", "isotope": "79Br", "quadrupole_coupling_size_MHz": 67.2, "highest_NQR_line_MHz": 33.7}, "Br2": {"Vzz_1e21_V_per_m2": 9.77, "asymmetry": 0.12, "Vzz_axis": "at 21° to its shortest bond (to Ag)", "isotope": "79Br", "quadrupole_coupling_size_MHz": 72.9, "highest_NQR_line_MHz": 36.5}, "Br3": {"Vzz_1e21_V_per_m2": 9.82, "asymmetry": 0.45, "Vzz_axis": "towards a neighbouring Ag", "isotope": "79Br", "quadrupole_coupling_size_MHz": 73.3, "highest_NQR_line_MHz": 37.9}}}, "ground_state": {"method": "r²SCAN+rVV10", "program": "dft", "energy_above_hull_meV_per_atom": 52, "magnetic_order": "none"}, "notes_on_the_results": {"notes": ["By Löwdin's projections, Br1's p orbital along the axis of Vzz holds 1.78 electrons, and the two across it 1.88 each on average; Br2's p orbital along the axis of Vzz holds 1.77 electrons, and the two across it 1.89 each on average; Br3's p orbital along the axis of Vzz holds 1.78 electrons, and the two across it 1.88 each on average. These counts move charge from anions to cations, so they compare only between sites with like neighbours, and to about 0.03 electron. In our tests an imbalance of under 0.2 electron followed the gradient poorly."]}, "run_times": {"this_property": ["r²SCAN+rVV10 single point with electric field gradients (20 atoms, 60 k-points): 22 s on 16 vCPUs (Intel Xeon).", "r²SCAN+rVV10 single point (20 atoms, 60 k-points): 32 s on 16 vCPUs (Intel Xeon).", "Together these used 14 vCPU-minutes."]}}